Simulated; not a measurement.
{"formula": "YInSn2", "space_group": "P4/mmm", "property": "Bader charges", "method": {"name": "r²SCAN, with Bader's analysis of the density", "program": "our DFT code", "known_error": "In our tests on over 100 crystals, our DFT code's and VASP's mean charges of an element differed by 0.01 e in the median, and by about 0.3 e at most, in perchlorates, where our DFT code's match a calculation with all the electrons."}, "notes": ["A Bader charge is not an oxidation state: in a salt it's usually smaller, and in an alloy it also counts how the atoms share the space.", "Our own script averages the atoms' charges, and gives any maximum of the density on a bond between two like atoms of a non-metal or metalloid to those atoms.", "Electrons between the atoms, as in an electride, count as an atom's unless the density has a maximum there.", "The values leave out spin–orbit coupling.", "The remaining notes are on the crystal's structure and ground state.", "r²SCAN puts grey tin, the reference for Sn, about 0.1 eV per atom too far below white tin, the metal (against the real difference in Mehl et al., arXiv:2010.07168). So a metal's formation energy can be about 0.1 eV too high for each Sn atom, as our fit to measured intermetallics also finds, with a wide scatter. That changes its energy above the hull only where elemental Sn is a competing phase."], "values": {"mean_charges_e": {"Y": 1.54, "In": -0.29, "Sn": -0.63}, "mean_basin_volumes_Å3": {"Y": 17.2, "In": 26.0, "Sn": 29.4}}, "structure": {"cell": {"a": 4.733, "c": 4.548}, "sites": [["Y", "1a", 0, 0, 0], ["In", "1c", 0.5, 0.5, 0], ["Sn", "2e", 0, 0.5, 0.5]], "relaxed_in": "r²SCAN", "starting_structure": "a calculated one from the Alexandria database"}, "ground_state": {"method": "r²SCAN", "program": "our DFT code", "energy_above_hull_meV_per_atom": 36, "magnetic_order": "none"}, "run_times": {"this_property": ["Our DFT code, r²SCAN single point with Bader charges (4 atoms, 2,016 k-points): 20 s on 4 vCPUs (AMD EPYC)."]}}